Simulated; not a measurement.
{"formula": "Ca4AuSn3", "space_group": "Pmm2", "property": "electric field gradients and quadrupole couplings", "method": {"name": "r²SCAN", "program": "dft", "known_error": "These runs use's own PAW data, which differ from the ground state's."}, "notes": ["The gradients are for atoms at rest. Vzz is the tensor's principal value of largest size. A coupling is the size of eQVzz/h, for the isotope's tabulated quadrupole moment Q (Stone, IAEA, INDC(NDS)-0833, 2021). A site's number counts its element's sites in the structure's order.", "Spin–orbit coupling is left out, which can move the gradients at and beside Au and Sn. In our tests it moved some heavy elements' by next to nothing, and Bi's in Bi₂Se₃ by over half."], "caution": "Some of these results are doubtful; see the notes after them.", "values": {"sites": {"Ca1": {"Vzz_1e21_V_per_m2": -1.13, "asymmetry": 0.97, "isotope": "43Ca", "quadrupole_coupling_size_MHz": 1.12, "highest_NQR_line_MHz": 0.215}, "Ca2": {"Vzz_1e21_V_per_m2": 1.44, "asymmetry": 0.71, "isotope": "43Ca", "quadrupole_coupling_size_MHz": 1.42, "highest_NQR_line_MHz": 0.288}, "Ca3": {"Vzz_1e21_V_per_m2": 0.63, "asymmetry": 0.46, "isotope": "43Ca", "quadrupole_coupling_size_MHz": 0.623, "highest_NQR_line_MHz": 0.131}, "Ca4": {"Vzz_1e21_V_per_m2": 0.44, "asymmetry": 0.73, "isotope": "43Ca", "quadrupole_coupling_size_MHz": 0.434, "highest_NQR_line_MHz": 0.088}, "Au": {"Vzz_1e21_V_per_m2": 14.9, "asymmetry": 0.38, "Vzz_axis": "along b", "isotope": "197Au", "quadrupole_coupling_size_MHz": 197, "highest_NQR_line_MHz": 101}, "Sn1": {"Vzz_1e21_V_per_m2": -15.1, "asymmetry": 0.42}, "Sn2": {"Vzz_1e21_V_per_m2": -17.8, "asymmetry": 0.3}, "Sn3": {"Vzz_1e21_V_per_m2": -15.1, "asymmetry": 0.59}}}, "structure": {"cell": {"a": 4.409, "b": 4.679, "c": 11.381}, "sites": [["Ca", "1a", 0, 0, 0], ["Ca", "1b", 0, 0.5, 0.4765], ["Ca", "1c", 0.5, 0, 0.7082], ["Ca", "1d", 0.5, 0.5, 0.2147], ["Au", "1a", 0, 0, 0.2697], ["Sn", "1b", 0, 0.5, 0.7656], ["Sn", "1c", 0.5, 0, 0.4226], ["Sn", "1d", 0.5, 0.5, 0.9305]], "relaxed_in": "r²SCAN", "starting_structure": "a calculated one from the Alexandria database"}, "ground_state": {"method": "r²SCAN", "program": "dft", "energy_above_hull_meV_per_atom": 52, "magnetic_order": "none"}, "notes_on_the_results": {"notes": ["By Löwdin's projections in the DFT code, Au's d orbitals hold 9.67 electrons, and dxy + dx²−y² − (dxz + dyz)/2 − dz² is −0.04, with z along the axis of Vzz. These counts move charge from anions to cations, so they compare only between sites with like neighbours, and to about 0.03 electron. A positive imbalance makes Vzz more positive, but uneven p orbitals, which aren't counted, often outweigh it.", "The gradient at Au is less sure than the known error says. Those of linear gold(I) were 11 to 38% too small, and those of square-planar gold(III) up to 1.9 mm/s off, most of all where the measured one is near zero.", "At Ca1, Ca2, Ca3, Ca4, Sn1, Sn2 and Sn3, a coarser mesh of k-points may change the gradient by up to a quarter, or by 0.04 × 10²¹ V/m² where it is small.", "Where the asymmetry is near 1, Vzz's sign and axis say little."]}, "run_times": {"this_property": ["r²SCAN single point with electric field gradients (8 atoms, 1,690 k-points): 4.9 min on 4 vCPUs (Intel Xeon).", "r²SCAN single point with electric field gradients on a coarser k-mesh as a check (8 atoms, 792 k-points): 55 s on 4 vCPUs (Intel Xeon).", "r²SCAN single point (8 atoms, 384 k-points): 68 s on 4 vCPUs (Intel Xeon).", "Together these used 28 vCPU-minutes."]}}